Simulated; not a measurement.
{"formula": "Ba3Fe2InO8", "space_group": "P-3m1", "property": "effective masses", "method": {"name": "r²SCAN+U without spin–orbit coupling or phonons, as the bare bands' conductivity masses, averaged over each edge's carriers at 300 K", "program": "The DFT code and BoltzTraP2 26.3.1", "known_error": "Our tests don't cover masses that fail their checks, or that are from a gap under 0.1 eV."}, "notes": ["These masses can depend strongly on the U, and with the same U two codes differed by a quarter in one of our tests. Real carriers in such a crystal may hop as small polarons, which are left out.", "The remaining notes are on the crystal's structure and ground state.", "In our tests on oxides, the gap in r²SCAN with a U missed measured ones by 0.5 eV on average, and was about as often too wide as too narrow.", "r²SCAN+U can choose the wrong magnetic order, or give one to a crystal that really has none."], "caution": "Some of these results are doubtful; see the notes after them.", "values": {"electron_mass_mₑ": null, "hole_mass_mₑ": null}, "structure": {"cell": {"a": 5.861, "c": 7.47}, "sites": [["Ba", "1a", 0, 0, 0], ["Ba", "2d", "1/3", "2/3", 0.3448], ["Fe", "2d", "1/3", "2/3", 0.7815], ["In", "1b", 0, 0, 0.5], ["O", "2d", "1/3", "2/3", 0.0176], ["O", "6i", 0.1666, 0.8334, 0.6782]], "relaxed_in": "r²SCAN+U (U = 2.5 eV on Fe)", "starting_structure": "a calculated one from the Alexandria database"}, "ground_state": {"method": "r²SCAN+U", "program": "dft", "energy_above_hull_meV_per_atom": 74, "magnetic_order": "antiferromagnetic"}, "notes_on_the_results": {"notes": ["Carrier masses, by BoltzTraP2 on the DFT code's bands in r²SCAN+U without spin–orbit coupling, whose gap is 0.09 eV. They are averaged over the carriers in all of a band edge's valleys at 300 K, with one relaxation time, and over magnetic domains. The figures in these notes are only a guide, and aren't given as values.", "Electrons: 10.2 mₑ in the ab plane and 10.9 along c, with a harmonic mean of 10.4. Their density-of-states mass, with all bands and valleys, is 11.3 mₑ. At the edge's own wavevector, the next band of its spin lies 2.84 eV higher. Among the states within 0.1 eV of the edge, that vertical distance falls to about 2.69 eV.", "Holes: 1.44 mₑ in the ab plane and 2.07 along c, with a harmonic mean of 1.60. Their density-of-states mass, with all bands and valleys, is 2.16 mₑ. At the edge's own wavevector, the next band of its spin lies 0.20 eV lower. Among the states within 0.1 eV of the edge, that vertical distance falls to about 0.09 eV.", "The magnetic cell is twice as large as the crystal's primitive cell. That folds the bands, so the next band can be the same one, brought from another wavevector.", "With a gap under 0.1 eV the masses are unsure, since a slight error in the levels could close it, or change a light mass greatly.", "The remaining notes are on the crystal's structure and ground state.", "In its magnetic order, a distortion strains the crystal by up to 1.1% and shifts atoms by up to 0.07 Å, which is averaged out in the structure that is given."]}, "run_times": {"this_property": ["r²SCAN+U single point with band energies, 6 runs (28 atoms, 288 k-points, spin-polarised): from 69 s (bands at 39 k-points) to 3.8 min (bands at 320 k-points) on 16 vCPUs (AMD EPYC), summing to 16 min.", "BoltzTraP2, band interpolation and Boltzmann transport (28 atoms, 12 bands, 492 irreducible k-points): 6 s on 4 vCPUs (AMD EPYC).", "Together these used 4.2 vCPU-hours."]}}